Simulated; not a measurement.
{"formula": "C4H8CuF2N2O2", "space_group": "P2_1/c", "property": "electric field gradients and quadrupole couplings", "method": {"name": "r²SCAN+rVV10", "program": "dft", "known_error": "In our tests on 74 crystals, none a known magnet or with a U, 83 quadrupole couplings lay typically 10% from the measured ones, but small ones can be far off, and in four salts with nearly degenerate d orbitals Fe's Mössbauer splittings were mostly 1.6 to 3 times too large."}, "notes": ["The gradients are for atoms at rest. Vzz is the tensor's principal value of largest size. A coupling is the size of eQVzz/h, for the isotope's tabulated quadrupole moment Q (Stone, IAEA, INDC(NDS)-0833, 2021). A site's number counts its element's sites in the structure's order.", "The gradients are those of the magnetic state, whose order, uneven filling of the orbitals or slight distortion can give a site a gradient or an asymmetry that the structure's symmetry forbids. Where it makes a site's atoms differ, the largest is given. An NQR line leaves out the hyperfine field of that order, which would split it.", "Our tests had no ²H, and no ¹⁴N in a molecule. Where water or a CH₃, NH₃ or NH₄ group turns, a measured coupling is an average, and can be far smaller.", "The remaining notes are on the crystal's structure and ground state.", "r²SCAN binds monovalent Cu in oxides too weakly against divalent Cu and the metal, by about 0.1 eV for each Cu atom in our test against measurement. So it makes Cu₂O unstable against CuO and Cu, though the real one is stable.", "Without a U, the gap in r²SCAN+rVV10 of a compound with moments on an open d shell can be several times too narrow.", "r²SCAN+rVV10 can choose the wrong magnetic order, or give one to a crystal that really has none."], "caution": "The crystal's structure or ground state is in some doubt; see the notes after the results.", "values": {"sites": {"N": {"Vzz_1e21_V_per_m2": -9.56, "asymmetry": 0.48, "isotope": "14N", "quadrupole_coupling_size_MHz": 4.72, "highest_NQR_line_MHz": 4.11}, "H1": {"Vzz_1e21_V_per_m2": 2.83, "asymmetry": 0.13, "isotope": "2H", "quadrupole_coupling_size_MHz": 0.196, "highest_NQR_line_MHz": 0.153}, "H2": {"Vzz_1e21_V_per_m2": 3.02, "asymmetry": 0.11, "isotope": "2H", "quadrupole_coupling_size_MHz": 0.209, "highest_NQR_line_MHz": 0.162}, "H3": {"Vzz_1e21_V_per_m2": 2.73, "asymmetry": 0.07, "isotope": "2H", "quadrupole_coupling_size_MHz": 0.189, "highest_NQR_line_MHz": 0.145}, "H4": {"Vzz_1e21_V_per_m2": 2.81, "asymmetry": 0.07, "isotope": "2H", "quadrupole_coupling_size_MHz": 0.194, "highest_NQR_line_MHz": 0.149}, "Cu": {"Vzz_1e21_V_per_m2": -21.6, "asymmetry": 0.34, "Vzz_axis": "at 90° to its shortest bond (to F)", "isotope": "63Cu", "quadrupole_coupling_size_MHz": 115, "highest_NQR_line_MHz": 58.5}, "C1": {"Vzz_1e21_V_per_m2": 3.25, "asymmetry": 0.7}, "C2": {"Vzz_1e21_V_per_m2": 3.14, "asymmetry": 0.64}, "O": {"Vzz_1e21_V_per_m2": -11.3, "asymmetry": 0.68, "isotope": "17O", "quadrupole_coupling_size_MHz": 6.98, "highest_NQR_line_MHz": 1.95}, "F": {"Vzz_1e21_V_per_m2": 7.49, "asymmetry": 0.63}}}, "structure": {"cell": {"a": 7.511, "b": 7.39, "c": 6.753, "beta": 114.87}, "sites": [["N", "4e", 0.3212, 0.0335, 1.0089], ["H", "4e", 0.0483, 0.1152, 0.3652], ["H", "4e", 0.1051, 0.5908, 0.89], ["H", "4e", 0.2496, 0.1807, 0.7247], ["H", "4e", 0.4274, 0.6195, 0.7913], ["Cu", "2a", 0, 0, 0], ["C", "4e", 0.3614, 0.0993, 0.8481], ["C", "4e", 0.4601, 0.5659, 0.6607], ["O", "4e", 0.1173, 0.0219, 0.3172], ["F", "4e", 0.0594, 0.7426, 0.034]], "relaxed_in": "r²SCAN+rVV10", "starting_structure": "a measured one from the Crystallography Open Database"}, "ground_state": {"method": "r²SCAN+rVV10", "program": "dft", "energy_above_hull_meV_per_atom": 206, "magnetic_order": "antiferromagnetic"}, "notes_on_the_results": {"notes": ["By Löwdin's projections, Cu's d orbitals hold 9.22 electrons, and dxy + dx²−y² − (dxz + dyz)/2 − dz² is −0.69, with z along the axis of Vzz. These counts move charge from anions to cations, so they compare only between sites with like neighbours, and to about 0.03 electron. A positive imbalance makes Vzz more positive, but uneven p orbitals, which aren't counted, often outweigh it.", "The remaining notes are on the crystal's structure and ground state.", "Its volume ends 8% smaller than in the measured structure from which it began. The calculation leaves out thermal and zero-point expansion.", "Started from a learned potential's guess instead, DFT relaxes the crystal into another form, with space group P2_1/c and 8.69 Å³ per atom, which is 6 meV per atom lower, and which the energy above the hull doesn't count."]}, "run_times": {"this_property": ["r²SCAN+rVV10 single point with electric field gradients (38 atoms, 120 k-points, spin-polarised): 46 s on 16 vCPUs (AMD EPYC).", "r²SCAN+rVV10 single point (38 atoms, 120 k-points, spin-polarised): 72 s on 16 vCPUs (AMD EPYC).", "Together these used 31 vCPU-minutes."]}}